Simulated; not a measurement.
{"formula": "Ni2FeSe4", "space_group": "C2/m", "property": "phonon spectrum", "method": {"name": "harmonic phonons by finite displacements in r²SCAN", "program": "The DFT code for the forces and phonopy 4.13 for the interpolation, with our own scripts for the force constants and sums", "known_error": "In our tests on crystals that r²SCAN makes magnetic metals, the highest optical frequency at Γ, without any longitudinal shift, was typically 4% from the measured one and at worst 19% (12 crystals), but it gave a stable ferromagnet (hcp Co) a large imaginary mode in two programs."}, "notes": ["The force constants are from frozen waves at 14 distinct wavevectors, on a superlattice that is at least 12 Å across.", "The electrons are smeared by 0.15 eV, which weakens any anomaly that comes from the Fermi surface.", "The sums over the modes are given whether or not the crystal survives to each temperature, and leave out anharmonicity, thermal expansion, the electrons' part and the spins' part.", "The forces are those of its calculated ferrimagnetic order at 0 K.", "The k-points can move a metal's low modes far: in our tests a denser mesh raised one by half in one metal, and made a large imaginary one real in another.", "An instability that the Fermi surface causes between the calculated wavevectors could be missed, as could a weak one to a uniform strain.", "The Debye temperature is that of a Debye spectrum with the same mean frequency, and can lie far from the usual one, which rests on the sound waves.", "The dispersion's lines are in the reciprocal axes of the conventional cell, and run from Γ up to the wave that doubles the primitive cell. A point with * is interpolated, which is least sure for the lowest branches, and can make a real mode imaginary.", "Wavevectors q are in the reciprocal axes of the conventional cell.", "The remaining notes are on the crystal's structure and ground state.", "A real form can lie above another if it is made at high pressure or temperature. DFT can also misrank two forms, as r²SCAN puts rutile above anatase, and hcp Co above bcc.", "A non-collinear magnetic order, of which none was calculated, may be lower.", "Without a U, r²SCAN can turn an insulating sulfide or selenide with moments into a metal, as r²SCAN did GaV₄S₈ in our tests, though most such metals had no gap in HSE06 either.", "r²SCAN can give a metal moments that are too large, or that the real one lacks, and can choose the wrong order."], "caution": "The crystal's structure or ground state is in some doubt; see the notes after the results.", "values": {"has_imaginary_modes": false, "highest_frequency_cm-1": 232, "optical_frequencies_at_gamma_cm-1": [95, 100, 101, 104, 126, 127, 130, 140, 165, 166, 182, 205, 213, 215, 216, 217, 221, 229], "frequencies_at_zone_boundary_cm-1": {"q = (1, 0, 1/2)": [39, 56, 77, 79, 91, 93, 114, 121, 133, 145, 146, 155, 170, 175, 187, 211, 211, 212, 213, 218, 226], "q = (1, 0, 0)": [51, 55, 79, 82, 83, 102, 119, 121, 122, 132, 140, 141, 148, 180, 189, 219, 219, 220, 224, 226, 231], "q = (0, 0, 1/2)": [58, 67, 72, 75, 95, 107, 121, 121, 124, 138, 139, 144, 159, 184, 186, 202, 211, 217, 219, 224, 229], "q = (1/2, 1/2, 0)": [86, 90, 99, 111, 113, 119, 132, 140, 143, 144, 160, 166, 171, 177, 189, 204, 208, 211, 213, 218, 220], "q = (1/2, 1/2, 1/2)": [89, 89, 98, 102, 104, 117, 120, 126, 136, 143, 156, 160, 169, 186, 198, 210, 211, 217, 220, 220, 226]}, "dispersion_cm-1": {"(ζ, 0, 0)": {"ζ = 0": [0, 0, 0, 95, 100, 101, 104, 126, 127, 130, 140, 165, 166, 182, 205, 213, 215, 216, 217, 221, 229], "ζ = 1/4*": [15, 18, 26, 94, 100, 101, 103, 121, 128, 132, 140, 158, 168, 181, 204, 214, 214, 216, 218, 220, 230], "ζ = 1/2": [32, 34, 51, 91, 97, 100, 105, 118, 124, 138, 141, 147, 161, 184, 197, 213, 216, 218, 220, 221, 231], "ζ = 3/4*": [46, 47, 71, 84, 89, 101, 112, 120, 122, 136, 141, 144, 149, 185, 188, 216, 218, 220, 223, 223, 232], "ζ = 1": [51, 55, 79, 82, 83, 102, 119, 121, 122, 132, 140, 141, 148, 180, 189, 219, 219, 220, 224, 226, 231]}, "(0, ζ, 0)": {"ζ = 0": [0, 0, 0, 95, 100, 101, 104, 126, 127, 130, 140, 165, 166, 182, 205, 213, 215, 216, 217, 221, 229], "ζ = 1/4*": [49, 59, 93, 107, 108, 114, 129, 130, 132, 142, 143, 155, 163, 181, 188, 207, 211, 212, 214, 221, 223], "ζ = 1/2": [83, 90, 104, 109, 111, 121, 128, 134, 149, 150, 159, 165, 168, 181, 186, 206, 207, 211, 213, 214, 221], "ζ = 3/4*": [59, 77, 90, 94, 109, 110, 122, 133, 141, 148, 149, 162, 168, 174, 182, 207, 207, 211, 217, 220, 220], "ζ = 1": [51, 55, 79, 82, 83, 102, 119, 121, 122, 132, 140, 141, 148, 180, 189, 219, 219, 220, 224, 226, 231]}, "(0, 0, ζ)": {"ζ = 0": [0, 0, 0, 95, 100, 101, 104, 126, 127, 130, 140, 165, 166, 182, 205, 213, 215, 216, 217, 221, 229], "ζ = 1/8*": [18, 20, 35, 93, 94, 101, 107, 126, 129, 132, 140, 164, 165, 181, 201, 213, 213, 217, 218, 220, 229], "ζ = 1/4*": [34, 39, 67, 83, 92, 99, 109, 125, 127, 140, 142, 159, 160, 182, 192, 210, 214, 215, 219, 221, 230], "ζ = 3/8*": [49, 57, 74, 86, 96, 97, 110, 124, 127, 139, 145, 149, 158, 184, 187, 205, 212, 216, 219, 223, 230], "ζ = 1/2": [58, 67, 72, 75, 95, 107, 121, 121, 124, 138, 139, 144, 159, 184, 186, 202, 211, 217, 219, 224, 229]}}, "density_of_states": {"bin_width_cm-1": 20, "percent_of_modes": [0, 1, 3, 5, 10, 12, 12, 13, 8, 7, 21, 8]}, "mean_frequency_cm-1": 152, "mean_frequency_by_element_cm-1": {"Ni": 179, "Fe": 132, "Se": 143}, "debye_temperature_of_the_mean_frequency_K": 291, "widest_gap_cm-1": 0, "zero_point_energy_meV_per_atom": 28.2, "vibrational_free_energy_meV_per_atom": {"50 K": 28, "100 K": 24, "200 K": 4, "298 K": -28, "600 K": -167, "1000 K": -411}, "vibrational_entropy_J_per_K_mol_atoms": {"50 K": 3.4, "100 K": 12.0, "200 K": 25.9, "298 K": 35.1, "600 K": 52.1, "1000 K": 64.7}, "isochoric_heat_capacity_J_per_K_mol_atoms": {"50 K": 7.6, "100 K": 16.9, "200 K": 22.4, "298 K": 23.7, "600 K": 24.6, "1000 K": 24.8}, "isochoric_specific_heat_at_298_K_J_per_g_K": 0.34, "mean_on_site_force_constant_N_per_m": {"Ni": 120, "Fe": 62, "Se": 107}, "rms_displacement_along_one_axis_at_298_K_Å": {"Ni": 0.09, "Fe": 0.107, "Se": 0.092}, "rms_displacement_along_one_axis_at_0_K_Å": {"Ni": 0.044, "Fe": 0.051, "Se": 0.042}, "rms_displacement_by_axis_at_298_K_Å": {"Ni": {"a": 0.096, "b": 0.085, "c": 0.083}, "Fe": {"a": 0.1, "b": 0.113, "c": 0.11}, "Se": {"a": 0.1, "b": 0.086, "c": 0.087}}}, "structure": {"cell": {"a": 12.672, "b": 3.609, "c": 6.26, "beta": 119.18}, "sites": [["Ni", "4i", 0.2585, 0, 0.2729], ["Fe", "2a", 0, 0, 0], ["Se", "4i", 0.1265, 0, 0.4556], ["Se", "4i", 0.3646, 0, 0.0295]], "relaxed_in": "r²SCAN", "starting_structure": "a calculated one from the Materials Project"}, "ground_state": {"method": "r²SCAN", "program": "dft", "energy_above_hull_meV_per_atom": 48, "magnetic_order": "ferrimagnetic"}, "notes_on_the_results": {"notes": ["The zone's boundary is listed only where a wave doubles the cell. The softest mode there has 69% of its kinetic energy on Se and 25% on Ni. Se moves furthest.", "The spectrum has no gap wider than 6 cm⁻¹.", "The remaining notes are on the crystal's structure and ground state.", "Another structure of this formula, one built by analogy in space group Fd-3m, lies 44 meV per atom below the crystal."]}, "run_times": {"this_property": ["r²SCAN single point, 135 runs (spin-polarised): from 35 s (7 atoms, 768 k-points) to 13 min (28 atoms, 192 k-points) on 16 vCPUs, summing to 11 h.", "phonopy, phonon spectrum and thermal properties from given force constants (7 atoms): 2 s on 4 vCPUs (Intel Xeon).", "phonopy, phonon density of states from given force constants (7 atoms): 1 s on 4 vCPUs (Intel Xeon).", "phonopy, phonon dispersion from given force constants (7 atoms): 1 s on 4 vCPUs (Intel Xeon).", "Together these used 178 vCPU-hours."]}}